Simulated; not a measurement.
{"formula": "LiNbO3", "space_group": "R3c", "property": "the electronic and static permittivities, Born charges and optical vibrations at Γ", "method": {"name": "the dielectric response, starting from the crystal as relaxed in PBE+D3", "program": "our DFT code", "run_in": "PBE+D3", "as_run": ["Our DFT code calculated the response to a field and the vibrations at Γ by perturbation theory in PBE+D3, for the relaxed crystal."], "by_quantity": ["birefringence: PBE+D3, of the electrons alone, at long wavelengths; in size", "refractive index: PBE+D3, of the electrons alone, at long wavelengths"], "in_general": "Perturbation theory gives the electronic permittivity and, except in most magnets, the Born charges. Where it can't take the ground state's functional, another stands in. Harmonic vibrations give the ions' part. Against measurements, r²SCAN's electronic permittivity was typically 5% off (HSE06's 2%), at worst 31% high or 66% low, and the top frequency 3%. Across 120 crystals, r²SCAN's static permittivity was typically 4% off below 20, and 21% above. Our DFT code gives the electrons' response and force constants. A repeat uses VASP. Our own scripts take slopes where runs give only forces or Berry phases, impose symmetry and sum rules, find the modes, and apply Gonze and Lee's formulas."}, "notes": ["Our DFT code calculated the response to a field and the vibrations at Γ by perturbation theory in PBE+D3, for the relaxed crystal."], "structure": {"cell": {"a": 5.13, "c": 13.89}, "sites": [["Li", "6a", 0, 0, 0], ["Nb", "6a", 0, 0, 0.2183], ["O", "18b", 0.0422, 0.3438, 0.2815]], "relaxed_in": "PBE+D3", "starting_structure": "a measured one from the Crystallography Open Database"}, "values": {"electronic_permittivity": 5.34, "static_permittivity": 36.7, "refractive_index": 2.311, "birefringence": 0.052, "lowest_optical_vibration_at_Γ_in_cm⁻¹": 150, "highest_vibration_at_Γ_without_the_longitudinal_shift_in_cm⁻¹": 869, "highest_vibration_at_Γ_with_the_longitudinal_shift_in_cm⁻¹": 869}, "notes_on_the_results": {"notes": ["Electronic permittivity ε∞, with the ions held: 5.42 in the plane of a and b and 5.18 along c, with a mean of 5.34. Well below the gap and above the vibrations, the mean gives a refractive index of 2.311, and the birefringence is 0.052, with the lower index for a field along c.", "Born charges in e, as means over directions: Li +1.15, Nb +6.95, O −2.70 (principal values −5.18, −1.55 and −1.36). For a shift and a field along c they are +1.03, +6.53 and −2.52.", "Static permittivity, with the ions free and the cell held: 42.0 in the plane of a and b and 26.2 along c, with a mean of 36.7. Of the 31.4 that the ions add to the mean, 14.6 comes from the vibration at 150 cm⁻¹ (kinetic energy 69% O and 27% Nb), 6.00 from that at 243 cm⁻¹ (70% O and 24% Nb) and 3.85 from that at 264 cm⁻¹ (89% O). The polar vibrations' mean frequency, weighted by what each adds and taken over inverse squares, is 192 cm⁻¹.", "Optical vibrations at Γ, without the longitudinal shift, run from 150 to 869 cm⁻¹, and number 27. The lowest one's kinetic energy is 69% O and 27% Nb, and the highest one's 99% O. With the field that a long polar wave brings, the polar vibrations reach 843 cm⁻¹ at most, so the highest frequency is still the 869 of one that isn't polar."]}, "run_times": {"this_calculation": ["Our DFT code, PBE+D3 DFPT Γ-point phonons, permittivity and Born charges with their ground state (10 atoms, 108 k-points, 144-point k-mesh for the field's response in a reduced basis): 99 s on 4 vCPUs (AMD EPYC)."]}}